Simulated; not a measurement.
{"formula": "AuSeO3", "space_group": "P-1", "property": "orbital make-up of the electronic states", "method": {"name": "r²SCAN+rVV10, with Löwdin's projections of the states", "program": "our DFT code", "known_error": "In our tests on 61 crystals, our DFT code and VASP agreed within 0.05 eV on a centre and 1 point on a share nine times in ten, but another choice of orbitals often changes a share by 10 to 60% of itself, and typically moves a centre by 0.1 eV, or by 0.3 for an early metal's d and 0.7 for a metal's p."}, "notes": ["Our DFT code projects the states on free atoms' orbitals, made orthogonal by Löwdin's method, and our own script averages over energy, so counts and shares are approximate.", "A shell's centre is the mean energy of the middle 80% of its filled states, over all its element's atoms, and its marks are the means around their 10% and 90% points. Its count includes its share of the bonds, so a formally empty shell has one too.", "What a shell has below the lowest energy that is counted, as in the 2s bands of N, O and F, is left out, so its count can be short.", "Energies are from the valence-band top, and states are counted down to −12 eV. A shell may have gaps between its marks, so its centre is a mean and needn't be a level. Weight in a distant band can pull a mark far out, and the centre too.", "The shares of the highest filled and the lowest empty state are means over any states that are degenerate with them. Those within 0.3 eV can differ, since a flatter band nearby can outweigh that state.", "The rest of the states lies in shells that aren't named, such as most elements' outer s, or in no orbital, as between the atoms. Most metals' empty p shells aren't projected on, so their neighbours' counts and shares take in part of that weight.", "These states are calculated without spin–orbit coupling, which would split Au 5d and Se 4p."], "caution": "The crystal's structure or ground state is in some doubt; see the notes after the results.", "structure": {"cell": {"a": 4.79, "b": 5.74, "c": 6.713, "alpha": 106.17, "beta": 94.4, "gamma": 111.46}, "sites": [["Au", "1a", 0, 0, 0], ["Au", "1e", 0.5, 0.5, 0], ["Se", "2i", 0.1206, 0.7297, 0.3563], ["O", "2i", 0.1236, 0.9951, 0.2928], ["O", "2i", 0.168, 0.5441, 0.8304], ["O", "2i", 0.4398, 0.6863, 0.2819]], "relaxed_in": "r²SCAN+rVV10", "starting_structure": "a calculated one from the Alexandria database"}, "values": {"filled_shells": {"Au 5d": {"electrons_per_atom": 9.1, "centre_eV": -3.5, "lower_mark_eV": -6.8, "upper_mark_eV": -1.3}, "Se 4p": {"electrons_per_atom": 2.0, "centre_eV": -6.07, "lower_mark_eV": -8.4, "upper_mark_eV": -2.6}, "O 2p": {"electrons_per_atom": 4.7, "centre_eV": -4.29, "lower_mark_eV": -7.8, "upper_mark_eV": -1.8}}, "shares_within_0.3_eV_of_the_valence_band_top_percent": {"Au 5d": 51, "O 2p": 27, "Se 4p": 2, "the rest": 19}, "shares_within_0.3_eV_of_the_conduction_band_bottom_percent": {"O 2p": 42, "Au 5d": 39, "Se 4p": 8, "the rest": 11}, "shares_of_the_highest_filled_state_percent": {"Au 5d": 52, "O 2p": 28, "Se 4p": 2, "the rest": 17}, "shares_of_the_lowest_empty_state_percent": {"O 2p": 41, "Au 5d": 41, "Se 4p": 8, "the rest": 10}}, "ground_state": {"method": "r²SCAN+rVV10", "program": "our DFT code", "energy_above_hull_meV_per_atom": 68, "magnetic_order": "none"}, "repeats": [{"of": "the analysis of the shells", "report": ["Our own script projected VASP's r²SCAN+rVV10 states of our DFT code's structure on free atoms' orbitals, made orthogonal by Löwdin's method, so counts and shares are approximate.", "Filled states per atom, of the shells that this analysis covers, with their centre, and in brackets their mean energies around the 10% and the 90% mark: Au 5d, 9.1 electrons at −3.51 eV (−6.78 to −1.29); Se 4p, 2.0 electrons at −6.03 eV (−8.39 to −2.53); O 2p, 4.7 electrons at −4.26 eV (−7.78 to −1.75).", "Energies are from the valence-band top, and states are counted down to −12 eV. A shell may have gaps between its marks, and a little weight in a distant band can pull either one far out."]}, {"of": "the analysis of the band edges", "report": ["Our own script projected VASP's r²SCAN+rVV10 states of our DFT code's structure on free atoms' orbitals, made orthogonal by Löwdin's method, so counts and shares are approximate.", "States within 0.3 eV of the valence-band top: 51% Au 5d, 27% O 2p, 2% Se 4p and 20% in other orbitals. The highest filled state itself is 52% Au 5d, 29% O 2p, 2% Se 4p and 17% in other orbitals.", "States within 0.3 eV of the conduction-band bottom: 43% O 2p, 38% Au 5d, 8% Se 4p and 11% in other orbitals. The lowest empty state itself is 41% O 2p, 40% Au 5d, 8% Se 4p and 10% in other orbitals.", "The analysis covers only Au 5d, Se 4p and O 2p, so any other shell, such as the s of Au, counts among the other orbitals, however large its part."]}], "notes_on_the_results": {"notes": ["The remaining notes are on the crystal's structure and ground state.", "Another structure of this formula, one from Alexandria in space group P-1 too but with its atoms arranged differently, lies 35 meV per atom below the crystal.", "In r²SCAN+rVV10, a gap as narrow as this crystal's is often half the real one, or less."]}, "run_times": {"this_property": ["Our DFT code, r²SCAN+rVV10 single point with density of states (10 atoms, 210 k-points, 1,287-point k-mesh for the density of states): 33 s on 16 vCPUs (AMD EPYC)."]}}